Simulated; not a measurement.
{"material": "amorphous Ti₄₇Zn₃₄Nb₁₉ oxide", "nominal_atomic_percent": {"Nb": 6.9, "O": 63.7, "Ti": 17.06, "Zn": 12.34}, "how_its_cells_were_made": "The learned potential PET-MAD-S 1.6 cooled 6 melts of about 97 atoms (starting temperature 2800 to 3900 K) at 62 to 86 K/ps, with its pressure corrected to DFT's, to 45% of their starting temperature, and then to 300 K in a few ps. VASP, in r²SCAN+rVV10 without spin, then relaxed each glass's atoms and volume at 0 K. Springs kept the hot anions from pairing. So fast a quench leaves more disorder than a real glass has, and the composition may really crystallise or unmix.", "cell": "Number 6 of 6. One cell's values scatter about the glass's.", "atoms_in_the_cell": {"Nb": 6, "O": 61, "Ti": 17, "Zn": 12}, "structure": {"method": "A learned potential's quench, last relaxed in r²SCAN+rVV10 by our DFT code.", "cubic_cell_side_angstrom": 10.332, "positions_angstrom": {"Nb": [[10.15, 8.93, 5.96], [4.15, 8.09, 5.04], [4.59, 7.25, 1.94], [7.55, 10.19, 7.82], [5.18, 2.4, 7.35], [4.64, 5.11, 9.5]], "O": [[9.09, 8.83, 7.63], [3.3, 1.65, 0.13], [5.43, 8.68, 3.55], [7.96, 4.9, 1.07], [0.9, 2.25, 10.24], [2.89, 7.2, 0.82], [8.39, 3.33, 3.36], [0.53, 8.01, 0.85], [8.01, 4.08, 8.23], [0.93, 7.44, 6.25], [0.82, 4.66, 4.34], [1.38, 2.14, 7.76], [3.06, 9.52, 9.5], [9.13, 1.38, 8.26], [1.58, 5.0, 7.24], [10.11, 4.92, 9.75], [1.15, 10.21, 6.56], [3.33, 9.79, 4.44], [1.48, 0.25, 1.77], [6.34, 1.26, 8.59], [6.74, 4.79, 5.08], [6.01, 6.24, 2.98], [6.82, 2.48, 6.32], [6.37, 5.79, 9.26], [5.98, 3.35, 2.51], [5.79, 1.29, 3.84], [5.8, 7.09, 5.6], [8.68, 5.85, 6.27], [0.23, 9.13, 4.08], [3.03, 3.59, 2.33], [5.75, 8.07, 0.74], [6.46, 10.06, 6.38], [8.57, 6.03, 3.51], [3.41, 6.43, 5.85], [8.4, 8.31, 5.04], [0.82, 1.7, 4.75], [4.7, 5.52, 0.97], [1.26, 7.17, 8.88], [3.95, 6.65, 8.48], [8.25, 8.22, 1.83], [0.74, 10.17, 9.6], [4.23, 2.17, 5.64], [8.52, 2.13, 0.84], [2.56, 4.83, 9.82], [8.99, 0.41, 6.02], [0.51, 2.78, 2.34], [0.76, 5.56, 1.81], [3.77, 1.13, 7.9], [3.49, 1.36, 2.86], [3.75, 8.79, 6.76], [4.88, 4.35, 7.19], [3.33, 7.07, 3.48], [8.25, 0.72, 3.33], [9.54, 3.21, 5.98], [4.99, 3.24, 9.28], [8.42, 9.98, 10.04], [6.03, 0.67, 1.42], [3.71, 9.22, 1.78], [8.55, 7.16, 9.7], [4.08, 4.47, 4.34], [6.48, 8.88, 8.76]], "Ti": [[2.17, 2.15, 1.58], [8.16, 5.36, 9.6], [2.26, 0.96, 9.1], [4.83, 10.29, 2.81], [9.62, 1.12, 9.95], [7.17, 4.85, 2.76], [4.47, 2.76, 3.67], [0.1, 1.55, 6.55], [1.46, 6.14, 0.18], [2.07, 9.09, 0.73], [10.21, 3.16, 4.01], [4.95, 5.31, 5.65], [7.96, 4.02, 6.47], [7.63, 6.68, 4.96], [7.48, 8.44, 0.19], [7.36, 1.86, 2.3], [2.31, 6.6, 7.47]], "Zn": [[10.12, 8.4, 9.24], [4.56, 8.58, 8.58], [3.17, 0.39, 6.18], [2.34, 5.23, 3.22], [9.7, 6.91, 2.11], [7.27, 0.93, 5.07], [0.25, 5.55, 5.92], [1.59, 0.12, 3.7], [9.83, 3.83, 1.07], [8.8, 9.27, 3.27], [5.27, 1.51, 10.24], [1.12, 3.82, 8.77]]}}, "density": {"method": "The volume that VASP's r²SCAN+rVV10 gave after the learned potential's quench.", "known_error": "It was 4% from the measured density (root mean square) in 45 oxide glasses and dense films.", "g_per_cm3": 4.71}, "thermal_conductivity": {"method": "Calculated by the harmonic theory of Allen and Feldman, in r²SCAN+rVV10 without spin, by our plane-wave PAW DFT code. That relaxed the cell's atoms again at its volume, to 0.003 eV/Å, and found its force constants by perturbation theory, at 500 eV and Γ. They were interpolated to 4×4×4 wavevectors, with the long-ranged forces of the Born charges. A mode's diffusivity sums its couplings to the others by the heat flux, and we gave that sum's delta function a Gaussian's standard deviation of 1.2 meV, which is four spacings of the lower half of the modes. The modes have Bose–Einstein statistics, and the structure is frozen at every temperature. Anharmonicity, the long free paths of sound waves, any electrons' heat and a film's interfaces are left out.", "known_error": "It usually reads low, and it failed its check on films. For about 55 bulk oxide glasses at room temperature, it gave a median 0.8 of the measured value, and 0.65 to 1.1 for eight in ten. About a quarter of those were measured as diffusivities, which we multiplied by our own heat capacities. For 19 oxide and nitride films the median was 0.8 too, but that range was 0.5 to 1.6, and it predicted the changes between one laboratory's films no better than assuming none. In–Zn and In–Ga–Zn oxides read 0.45 to 0.75, and no oxide of Hf or Zr could be checked. Other temperatures are nearly unchecked, and the cold values can be much lower still, as Si₃N₄'s was at 100 K.", "at_300_k_w_per_m_k": 1.06, "along_x_y_and_z_at_300_k_w_per_m_k": [1.02, 1.08, 1.09], "by_temperature_w_per_m_k": {"100 K": 0.498, "150 K": 0.717, "200 K": 0.874, "250 K": 0.985, "300 K": 1.06, "400 K": 1.16, "500 K": 1.22, "600 K": 1.25}}, "dielectric_response": {"method": "Perturbation theory in r²SCAN+rVV10 by our DFT code, on a shifted 2×2×2 mesh, with the ions' part from the harmonic modes at Γ. One soft mode can dominate that part in a cell.", "known_error": "These weren't themselves checked against measurements. In 356 oxide cells both constants were a median 2% above those of a method in VASP, whose static constant erred by about 25% against measured oxides. That one was 1.6 to 1.8 times too high for five of nine films with much La or Zr, and only 0.4 to 0.6 of the four highest measured constants, those of Nb₂O₅, SrTa₂O₆, LaLuO₃ and a bismuth borate.", "electronic_dielectric_constant": 5.22, "static_dielectric_constant": 27.8, "mean_born_charges_e": {"Nb": 6.36, "O": -2.53, "Ti": 5.13, "Zn": 2.41}}, "run_times": ["r²SCAN+rVV10 relaxation, perturbation theory with a field and Allen–Feldman sums in our DFT code (96 atoms): 497 s on 16 vCPUs (AMD EPYC)."]}